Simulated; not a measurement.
{"formula": "Gd2GeO5", "space_group": "P2_1/c", "property": "electric field gradients and quadrupole couplings", "method": {"name": "r²SCAN", "program": "dft", "known_error": "In our tests on 74 crystals, none a known magnet or with a U, 83 quadrupole couplings lay typically 10% from the measured ones, but small ones can be far off, and in four salts with nearly degenerate d orbitals Fe's Mössbauer splittings were mostly 1.6 to 3 times too large."}, "notes": ["The gradients are for atoms at rest. Vzz is the tensor's principal value of largest size. A coupling is the size of eQVzz/h, for the isotope's tabulated quadrupole moment Q (Stone, IAEA, INDC(NDS)-0833, 2021). A site's number counts its element's sites in the structure's order.", "Spin–orbit coupling is left out, which can move the gradients at and beside Gd. In our tests it moved some heavy elements' by next to nothing, and Bi's in Bi₂Se₃ by over half.", "The gradient at Gd1 and Gd2 is less sure than the known error says: in our tests on three metals, Gd's was 0.4 to 1.6 times the measured one.", "The gradients are those of the magnetic state, whose order, uneven filling of the orbitals or slight distortion can give a site a gradient or an asymmetry that the structure's symmetry forbids. Where it makes a site's atoms differ, the largest is given. An NQR line leaves out the hyperfine field of that order, which would split it.", "The remaining notes are on the crystal's structure and ground state.", "The gap in r²SCAN is typically 20 to 30% too narrow, by our tests.", "r²SCAN can choose the wrong magnetic order, or give one to a crystal that really has none."], "caution": "The crystal's structure or ground state is in some doubt; see the notes after the results.", "structure": {"cell": {"a": 9.333, "b": 7.087, "c": 6.841, "beta": 104.98}, "sites": [["Gd", "4e", 0.0256, 0.127, 0.2313], ["Gd", "4e", 0.3671, 0.1356, 0.0446], ["Ge", "4e", 0.3018, 0.5911, 0.0232], ["O", "4e", 0.1099, 0.635, 0.9928], ["O", "4e", 0.1105, 0.1171, 0.9332], ["O", "4e", 0.2848, 0.0816, 0.3275], ["O", "4e", 0.3908, 0.7034, 0.494], ["O", "4e", 0.39, 0.0599, 0.7194]], "relaxed_in": "r²SCAN", "starting_structure": "a calculated one from the Materials Project"}, "values": {"sites": {"Gd1": {"Vzz_1e21_V_per_m2": -21.4, "asymmetry": 0.22, "isotope": "155Gd", "quadrupole_coupling_size_MHz": 659, "highest_NQR_line_MHz": 332}, "Gd2": {"Vzz_1e21_V_per_m2": -16.4, "asymmetry": 0.69, "isotope": "155Gd", "quadrupole_coupling_size_MHz": 503, "highest_NQR_line_MHz": 271}, "Ge": {"Vzz_1e21_V_per_m2": 8.78, "asymmetry": 0.74, "isotope": "73Ge", "quadrupole_coupling_size_MHz": 41.6, "highest_NQR_line_MHz": 6.62}, "O1": {"Vzz_1e21_V_per_m2": 7.26, "asymmetry": 0.35, "Vzz_axis": "towards a neighbouring Ge", "isotope": "17O", "quadrupole_coupling_size_MHz": 4.49, "highest_NQR_line_MHz": 1.32}, "O2": {"Vzz_1e21_V_per_m2": 1.15, "asymmetry": 0.55, "Vzz_axis": "at 53° to its shortest bond (to Gd)", "isotope": "17O", "quadrupole_coupling_size_MHz": 0.711, "highest_NQR_line_MHz": 0.203}, "O3": {"Vzz_1e21_V_per_m2": 6.45, "asymmetry": 0.07, "Vzz_axis": "towards a neighbouring Ge", "isotope": "17O", "quadrupole_coupling_size_MHz": 3.99, "highest_NQR_line_MHz": 1.2}, "O4": {"Vzz_1e21_V_per_m2": 9.78, "asymmetry": 0.27, "Vzz_axis": "towards a neighbouring Ge", "isotope": "17O", "quadrupole_coupling_size_MHz": 6.05, "highest_NQR_line_MHz": 1.79}, "O5": {"Vzz_1e21_V_per_m2": 8.24, "asymmetry": 0.3, "Vzz_axis": "towards a neighbouring Ge", "isotope": "17O", "quadrupole_coupling_size_MHz": 5.1, "highest_NQR_line_MHz": 1.5}}}, "ground_state": {"method": "r²SCAN", "program": "dft", "energy_above_hull_meV_per_atom": 0, "magnetic_order": "antiferromagnetic", "kind_of_order_is_decided_in_this_method": false}, "notes_on_the_results": {"notes": ["By Löwdin's projections, O1's p orbital along the axis of Vzz holds 1.56 electrons, and the two across it 1.74 each on average; O4's p orbital along the axis of Vzz holds 1.52 electrons, and the two across it 1.77 each on average; O5's p orbital along the axis of Vzz holds 1.54 electrons, and the two across it 1.74 each on average. These counts move charge from anions to cations, so they compare only between sites with like neighbours, and to about 0.03 electron. They can explain a change of tens of percent in a gradient, but no smaller one.", "The remaining notes are on the crystal's structure and ground state.", "The magnetic order is undecided, since the lowest states are too close to rank with confidence."]}, "run_times": {"this_property": ["r²SCAN single point with electric field gradients (32 atoms, 90 k-points, spin-polarised): 1.8 min on 16 vCPUs (AMD EPYC).", "r²SCAN single point (32 atoms, 90 k-points, spin-polarised): 1.8 min on 16 vCPUs (AMD EPYC).", "Together these used 57 vCPU-minutes."]}}